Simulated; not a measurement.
{"formula": "NdSbTe", "space_group": "P4/nmm", "property": "plasma frequency and Fermi velocity", "method": {"name": "r²SCAN+rVV10", "program": "Our DFT code and BoltzTraP2 26.3.1", "known_error": "In our tests on 28 metals, its plasma frequencies missed the measured ones by 13% in the median and were mostly too high, most of all in the magnets Fe and FeSn, at 1.7 and 2.6 times the measured."}, "notes": ["The remaining notes are on the crystal's structure and ground state.", "Nd is calculated as trivalent, with its 4f electrons held in the core, so their moment and levels are left out. Its PAW file is pslibrary's, regenerated with an added f projector that was set by agreement with VASP.", "The ground state's values with spin–orbit coupling are our DFT code's without it, plus the changes that VASP finds in r²SCAN, since our DFT code can't add it with our PAW files that hold 4f electrons in the core."], "caution": "Some of these results are doubtful; see the notes after them.", "structure": {"origin_choice": 2, "cell": {"a": 4.32, "c": 9.549}, "sites": [["Nd", "2c", 0.25, 0.25, 0.2757], ["Sb", "2a", 0.75, 0.25, 0], ["Te", "2c", 0.25, 0.25, 0.6234]], "relaxed_in": "r²SCAN+rVV10", "starting_structure": "a calculated one from the Materials Project"}, "values": {"plasma_frequency_eV": null, "rms_fermi_velocity_1e5_m_per_s": null, "resistivity_times_mean_free_path_1e-16_ohm_m2": null}, "ground_state": {"method": "r²SCAN+rVV10", "program": "our DFT code", "energy_above_hull_meV_per_atom": 0, "magnetic_order_without_4f_moments": "none"}, "notes_on_the_results": {"notes": ["The sums over the Fermi surface are at 300 K, without spin–orbit coupling. The plasma frequency is Drude's, unscreened. All electrons are taken to have one mean free path λ, which isn't calculated. Correlations that make electrons heavier are left out. The figures below failed a check, so they are only a guide, and aren't given as values.", "The plasma frequency is 4.50 eV in the ab plane and 1.09 along c, with a root mean square of 3.73. The root-mean-square velocity is 8.00 × 10⁵ m/s. On their own k-mesh, these sums have 0.25 states per eV and atom at the Fermi level.", "The resistivity times λ is 29.3 × 10⁻¹⁶ Ω m² in the ab plane and 125 along c, with a harmonic mean of 39.3.", "These figures aren't settled: between the two densest k-meshes that were used, the lowest, the middle and the highest plasma frequency differ by 0.06, 0.33 and 0.33 eV, and their root mean square by 7%.", "These figures fail our check of the slopes at some points, where the interpolated ones are about 9% too shallow."]}, "run_times": {"this_property": ["Our DFT code, r²SCAN+rVV10 single point with band energies, 2 runs (6 atoms, 128 k-points): 10 s (bands at 56 k-points) and 20 s (bands at 126 k-points) on 4 vCPUs (AMD EPYC).", "Our DFT code, r²SCAN+rVV10 single point with band energies, 16 runs (6 atoms, 128 k-points): from 9 s (bands at 320 k-points) to 45 s (bands at 2,691 k-points) on 16 vCPUs (AMD EPYC), summing to 6.4 min.", "BoltzTraP2, band interpolation and Boltzmann transport, 5 runs (6 atoms, 5 bands): from 7 s (56 irreducible k-points) to 31 s (1,903 irreducible k-points) on 4 vCPUs (AMD EPYC), summing to 66 s.", "BoltzTraP2, band interpolation and Boltzmann transport, 2 runs (6 atoms, 5 bands): 2.5 min (4,960 irreducible k-points) and 19 min (13,454 irreducible k-points) on 32 vCPUs (AMD EPYC).", "Together these used 13 vCPU-hours."]}}